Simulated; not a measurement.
{"formula": "SrMoO4", "space_group": "I4_1/a", "property": "refractive index and optical absorption", "method": {"name": "r²SCAN by independent particles, moved to HSE06's gap, without excitons, local fields, phonons or spin–orbit coupling", "program": "dft", "known_error": "In our tests on 54 crystals with direct gaps over 1.2 eV, it missed the refractive index measured below the gap by 3% on average, while Abbe numbers were about a quarter too high, and absorption near the edge was often only half the measured."}, "notes": ["The onsets share the error of HSE06's gap. In our tests on 35 oxides of early transition metals to which it gave over 4 eV, HSE06's gap was always wider than the measured one, mostly an edge of absorption, by 1.0 eV on average.", "The remaining notes are on the crystal's structure and ground state.", "In a wide-gap oxide of Ti, V, Nb, Ta, Mo or W, the gap in r²SCAN is typically 0 to 15% below the measured edge of absorption, by our tests."], "caution": "The crystal's structure or ground state is in some doubt; see the notes after the results.", "values": {"refractive_index_at_long_wavelengths": 1.98, "electronic_permittivity": 3.91, "refractive_index_at_589_nm": 2.02, "refractive_index_at_589_nm_by_polarisation": {"across c": 2.04, "along c": 1.99}, "birefringence_at_long_wavelengths": 0.044, "birefringence_at_589_nm": 0.047, "abbe_number": 31, "onset_of_direct_absorption_at_1_per_μm_eV": 5.49, "onset_above_band_gap_eV": 0.25, "onset_of_direct_absorption_at_10_per_μm_eV": 5.67, "direct_absorption_at_589_nm_per_μm": 0, "efficiency_of_an_ideal_solar_cell_0.5_μm_thick_by_direct_absorption_percent": 0.0}, "measured": ["The measured refractive index is 1.871, for light of 1,600 nm polarised along c, by minimum deviation in a prism, on a single crystal (Bond, Journal of Applied Physics, 1965).", "The measured refractive index is 1.868, for light of 1,600 nm polarised in the basal plane, by minimum deviation in a prism, on a single crystal (Bond, Journal of Applied Physics, 1965).", "An index that is measured with visible or near-infrared light lies above its long-wavelength limit, and the more so the nearer the light is to the gap.", "Measured: refractive index 1.91 (at 589 nm).", "Measured: refractive index 1.9064 (at 600 nm, in the basal plane, minimum deviation in a prism).", "Measured: refractive index 1.8708 (single crystal, at 1600 nm, along c, prism minimum deviation at 1.6 µm).", "Measured: refractive index 1.94 (scheelite, single crystal).", "Measured: refractive index 1.867 (in the basal plane, n_infinity, electronic long-wavelength limit).", "Measured: refractive index 1.921 (at 589 nm, in the basal plane).", "Measured: refractive index 1.8683 (at 1800 nm, along c, minimum deviation in a prism)."], "structure": {"origin_choice": 2, "cell": {"a": 5.411, "c": 11.987}, "sites": [["Sr", "4a", 0, 0.25, 0.125], ["Mo", "4b", 0, 0.25, 0.625], ["O", "16f", 0.138, 0.0137, 0.7065]], "relaxed_in": "r²SCAN", "starting_structure": "a measured one from the Crystallography Open Database"}, "ground_state": {"method": "r²SCAN", "program": "dft", "energy_above_hull_meV_per_atom": 0, "magnetic_order": "none"}, "notes_on_the_results": {"notes": ["Every transition is moved up by 1.08 eV, which makes the least direct gap 5.25 eV, as in HSE06. That is also its band gap.", "The transition across r²SCAN's least direct gap, at Γ, is forbidden or nearly so: its Kane energy 2|p|²/m is under 0.01 eV. The first transition at that point whose mean Kane energy is 1 eV or more lies 0.63 eV higher.", "Some polarisation reaches 1 per μm at 5.44 eV, and at 5.54 eV all of them do, a spread of 0.10 eV. By axis, it is first reached at 5.44 eV across c and 5.54 eV along c.", "Up to 12 eV, the mean ε₂, smoothed, has peaks of 7.2 at 6.2 eV, 7.1 at 9.4 eV and 3.6 at 11.4 eV.", "The remaining notes are on the crystal's structure and ground state.", "Learned potentials relaxed some other structures of this formula and put them higher, and DFT didn't calculate them, so one may still be lower."]}, "run_times": {"this_property": ["HSE06 single point with band energies (12 atoms, 32 k-points, bands at 1 k-point): 29 s on 16 vCPUs (AMD EPYC).", "r²SCAN single point with independent-particle optics, 2 runs (12 atoms, 5×5×5 k-mesh): 8 s (1 k-point for the optics, 42 empty bands) and 85 s (58 empty bands) on 4 vCPUs (Intel Xeon).", "Together these used 14 vCPU-minutes."]}}